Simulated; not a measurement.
{"formula": "Ba2Cu2Al3", "space_group": "C2/m", "property": "electric field gradients and quadrupole couplings", "method": {"name": "r²SCAN", "program": "dft", "known_error": "In our tests on 74 crystals, 83 quadrupole couplings of various elements lay typically 10% from the measured ones, and within 25% four times in five, though small ones can be far off."}, "notes": ["The gradients are for atoms at rest. Vzz is the tensor's principal value of largest size. A coupling is the size of eQVzz/h, for the isotope's tabulated quadrupole moment Q (Stone, IAEA, INDC(NDS)-0833, 2021). A site's number counts its element's sites in the structure's order."], "caution": "Some of these results are doubtful; see the notes after them.", "structure": {"cell": {"a": 12.31, "b": 4.223, "c": 7.857, "beta": 126.64}, "sites": [["Ba", "4i", 0.3662, 0, 0.2365], ["Cu", "4i", 0.3811, 0, 0.7981], ["Al", "2a", 0, 0, 0], ["Al", "4i", 0.1617, 0, 0.4287]], "relaxed_in": "r²SCAN", "starting_structure": "a calculated one from the Alexandria database"}, "values": {"sites": {"Ba": {"Vzz_1e21_V_per_m2": -22.7, "asymmetry": 0.77, "isotope": "137Ba", "quadrupole_coupling_size_MHz": 129, "highest_NQR_line_MHz": 70.8}, "Cu": {"Vzz_1e21_V_per_m2": 2.32, "asymmetry": 0.19, "Vzz_axis": "at 85° to its shortest bond (to Al)", "isotope": "63Cu", "quadrupole_coupling_size_MHz": 12.3, "highest_NQR_line_MHz": 6.21}, "Al1": {"Vzz_1e21_V_per_m2": 1.93, "asymmetry": 1.0, "isotope": "27Al", "quadrupole_coupling_size_MHz": 6.85, "highest_NQR_line_MHz": 1.81}, "Al2": {"Vzz_1e21_V_per_m2": 1.38, "asymmetry": 0.24, "isotope": "27Al", "quadrupole_coupling_size_MHz": 4.89, "highest_NQR_line_MHz": 1.45}}}, "ground_state": {"method": "r²SCAN", "program": "dft", "energy_above_hull_meV_per_atom": 52, "magnetic_order": "none"}, "notes_on_the_results": {"notes": ["By Löwdin's projections, Cu's d orbitals hold 9.72 electrons, and dxy + dx²−y² − (dxz + dyz)/2 − dz² is −0.07, with z along the axis of Vzz. These counts move charge from anions to cations, so they compare only between sites with like neighbours, and to about 0.03 electron. A positive imbalance makes Vzz more positive, but uneven p orbitals, which aren't counted, often outweigh it.", "At Ba, Al1 and Al2, a coarser mesh of k-points may change the gradient by up to a quarter, or by 0.04 × 10²¹ V/m² where it is small.", "Where the asymmetry is near 1, Vzz's sign and axis say little."]}, "run_times": {"this_property": ["r²SCAN single point with electric field gradients, 2 runs (7 atoms): 14 s (1,176 k-points) and 24 s (2,673 k-points) on 16 vCPUs (AMD EPYC).", "r²SCAN single point (7 atoms, 540 k-points): 12 s on 16 vCPUs (AMD EPYC).", "Together these used 13 vCPU-minutes."]}}